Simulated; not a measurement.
{"formula": "Ti2V4O9", "space_group": "P-3c1", "property": "band gap and magnetic moments under pressure", "method": {"name": "r²SCAN+U (U = 1.4 eV on Ti and 1 eV on V), from cells of slightly less and more volume with the shape and atoms relaxed, at 0 K", "program": "dft", "known_error": "In our tests of r²SCAN on nine mostly stiff crystals without moments, the gap's dE/d ln V was on average 1.0 eV from the measured one and its dE/dP 7 meV per GPa, though a soft crystal's error per GPa can be many times that, and those tests say nothing of a magnet's slopes."}, "notes": ["The remaining notes are on the crystal's structure and ground state.", "In our tests on oxides, the gap in r²SCAN with a U missed measured ones by 0.5 eV on average, and was about as often too wide as too narrow.", "r²SCAN+U can choose the wrong magnetic order, or give one to a crystal that really has none."], "caution": "Some of these results are doubtful; see the notes after them.", "structure": {"cell": {"a": 5.069, "c": 13.889}, "sites": [["Ti", "4c", 0, 0, 0.1473], ["V", "4d", "1/3", "2/3", 0.01], ["V", "4d", "1/3", "2/3", 0.3179], ["O", "6f", 0.2983, 0, 0.25], ["O", "12g", 0.0223, 0.3453, 0.9142]], "relaxed_in": "r²SCAN+U (U = 1.4 eV on Ti and 1 eV on V)", "starting_structure": "a calculated one from the Alexandria database"}, "values": {"gap_slope_with_pressure_meV_per_GPa": 2.0, "gap_slope_with_log_volume_eV": -0.43, "least_direct_gap_slope_with_log_volume_eV": -0.43, "log_moment_slope_with_log_volume": 0.38, "hydrostatic_bulk_modulus_GPa": 209}, "ground_state": {"method": "r²SCAN+U", "program": "dft", "energy_above_hull_meV_per_atom": 0, "band_gap_eV": 0.99, "magnetic_order": "antiferromagnetic"}, "notes_on_the_results": {"notes": ["With 2% less and more volume (steps of 0.02 in ln V), and the shape and atoms relaxed, in the same magnetic order, the pressure changes by +4.39 and −3.99 GPa, which is a bulk modulus of 209 GPa. Each 1% of volume changes a by 0.33% and c by 0.34%.", "The r²SCAN+U gap changes by +10 meV when squeezed and by −7 meV when stretched, so dE/d ln V is −0.43 eV and dE/dP is 2.0 meV per GPa.", "The gap stays direct, so the least direct gap has nearly the same slope.", "The integral of the spin density's size, which is 0.62 μB per atom, changes by −0.78% when squeezed and by +0.74% when stretched, so d ln m/d ln V is 0.38.", "A slope of under 1 eV in the volume is within the method's error, so even its sign is unsure."]}, "run_times": {"this_property": ["r²SCAN+U relaxation in a fixed cell, 5 runs (30 atoms, 144 k-points, spin-polarised): from 42 s (2 steps) to 1.7 min (7 steps) on 16 vCPUs (AMD EPYC), summing to 5.8 min.", "r²SCAN+U single point with band energies, 3 runs (30 atoms, 144 k-points, bands at 14 k-points, spin-polarised): 31 to 33 s each on 16 vCPUs (AMD EPYC), summing to 96 s.", "Together these used 2.0 vCPU-hours."]}}